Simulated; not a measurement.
{"formula": "AgIn3Te4", "space_group": "P-4m2", "property": "piezoelectric response", "method": {"name": "r²SCAN+rVV10, from the Berry phases and stresses of strained cells, the Born charges and the vibrations at Γ, at 0 K, with the response to a field in r²SCAN", "program": "dft", "known_error": "In our tests of r²SCAN on three crystals like wurtzite, d₃₃ was 2 to 20% from the measured one, and a soft crystal's coefficients, or those whose electrons' and atoms' parts largely cancel, can be much further off."}, "notes": ["The values leave out spin–orbit coupling.", "The remaining notes are on the crystal's structure and ground state.", "r²SCAN+rVV10 puts Cu's and Ag's filled d levels too high, so such a compound's gap is typically 0.6 to 1.1 eV too narrow, and can close.", "With spin–orbit coupling a gap in r²SCAN+rVV10 is usually too narrow, so it needn't be nearer the real one than the gap without."], "caution": "Some of these results are doubtful; see the notes after them.", "values": {"largest_longitudinal_e_C_per_m2": null, "largest_longitudinal_d_pC_per_N": null, "largest_shear_d_pC_per_N": null, "size_of_hydrostatic_d_pC_per_N": null, "largest_longitudinal_g_mV_m_per_N": null, "largest_thickness_coupling_k2_percent": null, "largest_shear_thickness_coupling_k2_percent": null, "largest_clamped_film_e31f_C_per_m2": null, "largest_harvesting_figure_GPa": null, "e_C_per_m2": null, "d_pC_per_N": null}, "structure": {"cell": {"a": 4.473, "c": 14.906}, "sites": [["Ag", "1a", 0, 0, 0], ["In", "1d", 0, 0, 0.5], ["In", "2f", 0.5, 0.5, 0.2228], ["Te", "2g", 0, 0.5, 0.1083], ["Te", "2g", 0, 0.5, 0.6628]], "relaxed_in": "r²SCAN+rVV10", "starting_structure": "a calculated one from the Alexandria database"}, "ground_state": {"method": "r²SCAN+rVV10", "program": "dft", "energy_above_hull_meV_per_atom": 134, "magnetic_order": "none"}, "notes_on_the_results": {"notes": ["No reliable coefficients were found. The lowest vibration at Γ has a frequency of 8i cm⁻¹, which is within its error of zero, so the calculation can't tell whether the crystal would distort. That vibration's kinetic energy is 52% Te and 42% In."]}, "run_times": {"this_property": ["r²SCAN+rVV10 finite-difference Γ-point phonons with their ground state, 2 runs (8 atoms): 2.0 min (144 k-points) and 5.3 min (512 k-points) on 16 vCPUs (Intel Xeon).", "r²SCAN DFPT permittivity and Born charges with their ground state (8 atoms, 144 k-points, further k-points of its own for the field's response): 92 s on 16 vCPUs (Intel Xeon).", "Together these used 2.4 vCPU-hours."]}}